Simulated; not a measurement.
{"formula": "Ge2SeS", "space_group": "R3m", "property": "electronic permittivity and Born charges", "method": {"name": "HSE06 perturbation theory, with the ions held, on the structure from r²SCAN+rVV10", "program": "dft", "known_error": "In our tests of HSE06 on 19 crystals without moments, the electronic permittivity was typically 2% from the measured one, and at worst 35% too low."}, "notes": ["Those differ slightly, which adds to the error of any difference between the runs, and can by itself fail a check.", "The indices and the reflectance, at normal incidence, hold well below the gap and above the vibrations, and the polarisability is by Clausius and Mossotti's relation. A single permittivity is a mean over directions, and the single index and the reflectance follow from the mean electronic permittivity. The principal indices are listed lowest first, and the birefringence is their spread.", "Tensors have x along a and y in the plane of a and b, and a Born tensor is that of the atom at its site's listed position, with a row for each direction of the field. An element's sites are numbered in the structure's order.", "The structure's stability wasn't tested in HSE06."], "caution": "Some of these results are doubtful; see the notes after them.", "structure": {"cell": {"a": 3.591, "c": 26.787}, "sites": [["Ge", "3a", 0, 0, 0], ["Ge", "3a", 0, 0, 0.164], ["Se", "3a", 0, 0, 0.5513], ["S", "3a", 0, 0, 0.3819]], "relaxed_in": "r²SCAN+rVV10", "starting_structure": "a calculated one from the Alexandria database"}, "values": {"electronic_permittivity": 8.1, "refractive_index": 2.85, "principal_refractive_indices": [2.571, 2.975, 2.975], "birefringence": 0.404, "reflectance_below_the_gap": 0.23, "electronic_polarisability_Å3_per_formula_unit": 16.7, "electronic_permittivity_tensor": [[8.85, 0, 0], [0, 8.85, 0], [0, 0, 6.61]], "born_charges_e": [{"site": "Ge1", "mean": 2.1, "tensor": [[2.59, 0, 0], [0, 2.59, 0], [0, 0, 1.11]]}, {"site": "Ge2", "mean": 1.92, "tensor": [[2.29, 0, 0], [0, 2.29, 0], [0, 0, 1.2]]}, {"site": "Se", "mean": -1.88, "tensor": [[-2.23, 0, 0], [0, -2.23, 0], [0, 0, -1.18]]}, {"site": "S", "mean": -2.14, "tensor": [[-2.65, 0, 0], [0, -2.65, 0], [0, 0, -1.13]]}]}, "ground_state": {"method": "r²SCAN+rVV10", "program": "dft", "energy_above_hull_meV_per_atom": 96, "magnetic_order": "none"}, "notes_on_the_results": {"notes": ["The field's k-mesh was a little too coarse. So HSE06's response is corrected by two thirds of the change that r²SCAN shows from that mesh to a converged one, since HSE06's electronic permittivity changed by about that share in our tests. Uncorrected, the mean electronic permittivity is 7.90.", "Where the gap without exact exchange is narrow or closed, as it is here, HSE06's electronic permittivity can be far off.", "The remaining notes are on the crystal's structure and ground state.", "Another structure of this formula, one from the Materials Project in space group Pmc2_1, lies 65 meV per atom below the crystal.", "In r²SCAN+rVV10, a gap as narrow as this crystal's is often half the real one, or less."]}, "run_times": {"this_property": ["HSE06 single point (4 atoms, 100 k-points): 13 s on 16 vCPUs (AMD EPYC).", "HSE06 DFPT permittivity and Born charges with their ground state (4 atoms, 100 k-points): 11 min on 16 vCPUs (AMD EPYC).", "r²SCAN DFPT permittivity and Born charges with their ground state (4 atoms, 100 k-points): 68 s on 4 vCPUs (AMD EPYC).", "r²SCAN DFPT permittivity and Born charges with their ground state (4 atoms, 338 k-points, further k-points of its own for the field's response): 65 s on 4 vCPUs (AMD EPYC).", "Together these used 3.1 vCPU-hours."]}}